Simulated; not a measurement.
{"formula": "Ca8P2N3", "space_group": "C2/m", "property": "electric field gradients and quadrupole couplings", "method": {"name": "r²SCAN", "program": "dft", "known_error": "In our tests on 74 crystals, none a known magnet or with a U, 83 quadrupole couplings lay typically 10% from the measured ones, but small ones can be far off, and in four salts with nearly degenerate d orbitals Fe's Mössbauer splittings were mostly 1.6 to 3 times too large."}, "notes": ["The gradients are for atoms at rest. Vzz is the tensor's principal value of largest size. A coupling is the size of eQVzz/h, for the isotope's tabulated quadrupole moment Q (Stone, IAEA, INDC(NDS)-0833, 2021). A site's number counts its element's sites in the structure's order.", "The gradients are those of the magnetic state, whose order, uneven filling of the orbitals or slight distortion can give a site a gradient or an asymmetry that the structure's symmetry forbids. Where it makes a site's atoms differ, the largest is given. An NQR line leaves out the hyperfine field of that order, which would split it."], "caution": "Some of these results are doubtful; see the notes after them.", "values": {"sites": {"Ca1": {"Vzz_1e21_V_per_m2": -4.49, "asymmetry": 0.73, "isotope": "43Ca", "quadrupole_coupling_size_MHz": 4.43, "highest_NQR_line_MHz": 0.896}, "Ca2": {"Vzz_1e21_V_per_m2": 7.32, "asymmetry": 0.47, "isotope": "43Ca", "quadrupole_coupling_size_MHz": 7.22, "highest_NQR_line_MHz": 1.51}, "Ca3": {"Vzz_1e21_V_per_m2": -2.67, "asymmetry": 0.77, "isotope": "43Ca", "quadrupole_coupling_size_MHz": 2.63, "highest_NQR_line_MHz": 0.528}, "P": {"Vzz_1e21_V_per_m2": -2.71, "asymmetry": 0.32}, "N1": {"Vzz_1e21_V_per_m2": -1.51, "asymmetry": 0.47, "Vzz_axis": "at 41° to its shortest bond (to Ca)", "isotope": "14N", "quadrupole_coupling_size_MHz": 0.745, "highest_NQR_line_MHz": 0.645}, "N2": {"Vzz_1e21_V_per_m2": -0.6, "asymmetry": 0.47, "Vzz_axis": "along b", "isotope": "14N", "quadrupole_coupling_size_MHz": 0.298, "highest_NQR_line_MHz": 0.259}}}, "structure": {"cell": {"a": 14.022, "b": 7.299, "c": 6.265, "beta": 108.95}, "sites": [["Ca", "4i", 0.0934, 0, 0.4033], ["Ca", "4i", 0.3999, 0, 0.5698], ["Ca", "8j", 0.1046, 0.2292, 0.8964], ["P", "4i", 0.2613, 0, 0.8188], ["N", "2a", 0, 0, 0], ["N", "4h", 0, 0.2566, 0.5]], "relaxed_in": "r²SCAN", "starting_structure": "a calculated one from the Alexandria database"}, "ground_state": {"method": "r²SCAN", "program": "dft", "energy_above_hull_meV_per_atom": 106, "magnetic_order": "ferromagnetic", "kind_of_order_is_decided_in_this_method": false}, "notes_on_the_results": {"notes": ["By Löwdin's projections, N1's p orbital along the axis of Vzz holds 1.48 electrons, and the two across it 1.45 each on average; N2's p orbital along the axis of Vzz holds 1.46 electrons, and the two across it 1.45 each on average. These counts move charge from anions to cations, so they compare only between sites with like neighbours, and to about 0.03 electron. In our tests an imbalance of under 0.2 electron followed the gradient poorly.", "At Ca1, Ca2, Ca3 and P, a coarser mesh of k-points may change the gradient by up to a quarter, or by 0.04 × 10²¹ V/m² where it is small.", "The remaining notes are on the crystal's structure and ground state.", "The magnetic order is undecided, since a rougher run with opposed spins, which are slight within the atomic spheres, ended near or below parallel spins and wasn't followed up. DFT often gives a metal weak moments that the real one lacks, so this one's may not be real.", "The ground state's bands, in r²SCAN, touch or overlap only slightly, and that functional can close a real gap."]}, "run_times": {"this_property": ["r²SCAN single point with electric field gradients, 2 runs (13 atoms, spin-polarised): 39 s (336 k-points) and 50 s (675 k-points) on 16 vCPUs (AMD EPYC).", "r²SCAN single point (13 atoms, 336 k-points, spin-polarised): 53 s on 16 vCPUs (Intel Xeon).", "Together these used 38 vCPU-minutes."]}}